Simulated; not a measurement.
{"formula": "CsC6HO4Cl2·2H2O", "space_group": "P2_1/c", "property": "effective masses", "method": {"name": "r²SCAN+rVV10 without spin–orbit coupling or phonons, as the bare bands' conductivity masses, averaged over each edge's carriers at 300 K", "program": "The DFT code and BoltzTraP2 26.3.1"}, "notes": ["A carrier's mass is the harmonic mean over directions.", "The distance to the next band is the least at one k-point, among the states within 0.1 eV of the edge.", "A density-of-states mass gives the effective density of states at 300 K, and can lie under the conductivity mass where a band isn't parabolic.", "Values are capped at 50 mₑ. A heavier mass is only rough, and the interpolation's noise can make it far too light.", "Coordinates of k are in the reciprocal axes of the conventional cell.", "The remaining notes are on the crystal's structure and ground state.", "The gap in r²SCAN+rVV10 is typically 20 to 30% too narrow, by our tests."], "caution": "Some of these results are doubtful; see the notes after them.", "structure": {"cell": {"a": 9.332, "b": 6.799, "c": 17.34, "beta": 116.81}, "sites": [["Cs", "4e", 0.1771, 0.0585, 0.1438], ["H", "4e", 0.0631, 0.1263, 0.4443], ["H", "4e", 0.0867, 0.6384, 0.0392], ["H", "4e", 0.2315, 0.5347, 0.1786], ["H", "4e", 0.3756, 0.0332, 0.7705], ["H", "4e", 0.4529, 0.0746, 0.6713], ["C", "4e", 0.3011, 0.6899, 0.4758], ["C", "4e", 0.3022, 0.7386, 0.8985], ["C", "4e", 0.3991, 0.2384, 0.9479], ["C", "4e", 0.4003, 0.1849, 0.5235], ["C", "4e", 0.4402, 0.6778, 0.8966], ["C", "4e", 0.4637, 0.6688, 0.5571], ["O", "4e", 0.0541, 0.6222, 0.0844], ["O", "4e", 0.1782, 0.6437, 0.4811], ["O", "4e", 0.2809, 0.1228, 0.5304], ["O", "4e", 0.3338, 0.0338, 0.7078], ["O", "4e", 0.4381, 0.6101, 0.8259], ["O", "4e", 0.4625, 0.5913, 0.6218], ["Cl", "4e", 0.1225, 0.7293, 0.8054], ["Cl", "4e", 0.2173, 0.2291, 0.8561]], "relaxed_in": "r²SCAN+rVV10", "starting_structure": "a measured one from the Crystallography Open Database"}, "values": {"electron_mass_mₑ": 3.7, "electron_masses_by_direction_mₑ": {"along b": 1.2, "at 19° from c": "over 50", "at 19° from the normal to the bc plane": "over 50"}, "electron_density_of_states_mass_mₑ": 7.2, "effective_density_of_conduction_states_at_300_K_per_cm3": 4.9e+20, "conduction_bottom_at": "Γ", "distance_to_the_next_conduction_band_eV": 0.0, "hole_mass_mₑ": 21, "hole_masses_by_direction_mₑ": {"along b": 9.1, "at 24° from [101]": 32, "at 13° from [10−1]": "over 50"}, "hole_density_of_states_mass_mₑ": 13, "effective_density_of_valence_states_at_300_K_per_cm3": 1.1e+21, "valence_top_at": "near k = (0.24, 0, 0.08)", "distance_to_the_next_valence_band_eV": 0.0}, "ground_state": {"method": "r²SCAN+rVV10", "program": "dft", "energy_above_hull_meV_per_atom": 233, "magnetic_order": "none"}, "notes_on_the_results": {"notes": ["The conduction band comes within 0.02 eV of its bottom at a point near k = (0.24, 0, 0.08) too.", "Electrons, whose edge lies at Γ: 1.25 mₑ along b, 84 at 19° from c and 180 at 19° from the normal to the bc plane, with a harmonic mean of 3.67. Their band comes within 0.02 eV of that edge at a point near k = (0.24, 0, 0.08), where the gap counts as direct. Their density-of-states mass, with all bands and valleys, is 7.24 mₑ. At the edge's own wavevector, the next band lies 0.01 eV higher. Among the states within 0.1 eV of the edge, that vertical distance falls to zero.", "Holes, whose edge lies at a point near k = (0.24, 0, 0.08): 9.13 mₑ along b, 32.5 at 24° from [101] and 220 at 13° from [10−1], with a harmonic mean of 20.7. Their density-of-states mass, with all bands and valleys, is 12.5 mₑ. At the edge's own wavevector, the next band lies 0.02 eV lower. Among the states within 0.1 eV of the edge, that vertical distance falls to zero.", "The remaining notes are on the crystal's structure and ground state.", "Its volume ends 6% smaller than in the measured structure from which it began."], "on_the_method": {"known_error": "We have no test on bands as narrow as its electrons' and holes', whose masses depend strongly on the functional, and whose real carriers often hop as small polarons."}}, "run_times": {"this_property": ["r²SCAN+rVV10 single point with band energies, 6 runs (80 atoms, 12 k-points): from 10 s (bands at 2 k-points) to 2.1 min (bands at 320 k-points) on 16 vCPUs (AMD EPYC), summing to 7.4 min.", "BoltzTraP2, band interpolation and Boltzmann transport (80 atoms, 8 bands, 372 irreducible k-points): 3 s on 4 vCPUs (AMD EPYC).", "Together these used 2.0 vCPU-hours."]}}